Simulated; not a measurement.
{"material": "amorphous SiO₂/largely crystalline HfO₂ with an oxide layer of 75% Sm and 25% Al", "family": "dipole layers between amorphous silica and largely crystalline hafnia", "design": {"dopant": "Sm", "codopant": "Al", "share": 25}, "added_cations_1e14_per_cm2": {"Al": 1.81, "Sm": 5.44}, "method": "Learned potentials made this structure. NEP89 quenched the two films, and PET-MAD relaxed them, and then, with every mass set to 25 u, melted the middle of the stack at 5000 K, held it at 3200 K for 4.5 ps, cooled it to 1400 K in 9 ps and then to 100 K, and relaxed it. r²SCAN in our DFT code at 500 eV (PAW, Γ point, dipole correction) then relaxed it for up to 12 steps, towards 0.12 eV/Å. Atoms tagged 0 stayed where the potentials put them, and those tagged 2 moved as one body. The undoped stacks' and crystalline oxides' values were calculated beforehand in our DFT code, with the same PAW files. A threshold shift is the vacuum step of a blank, which is the same stack with a layer of HfO₂, less this stack's. The learned potential is poor for open 4f shells, so it melted Y in place of Sm, and only the DFT relaxation tells the two apart. There Sm is trivalent, with its 4f electrons held in the core, so their levels are left out of the gap.", "check_against_measurements": "This method missed its check: for six elements, differences between mean shifts were 0.32 V off, where 0.25 was allowed and predicting no change gives 0.44. That supports a large change's direction, and not its size. The other quantities are unchecked. Measured with Al alone, in other stacks: +40 mV for each 10¹⁴/cm² (Suarez-Segovia et al., IEEE Electron Device Letters), and +0.12 V for 0.56 nm of its oxide (Zheng et al., IEEE Transactions on Electron Devices, 2022). No measured shift was compared for Sm.", "limits": "There is no silicon channel, gate metal or fixed charge, and the layer was put at the interface by hand. The potentials have no explicit long-range electrostatics. PET-MAD's energies favour large dipoles more than r²SCAN's do, so it probably exaggerates differences between layers. The slab's free faces can set its gap. The melt's height is fixed by an assumed volume for each oxide, which the added thickness mostly repeats.", "note": "This is one small glass. Its step scatters from glass to glass by 0.6 to 1.2 V, depending on the layer, so only the mean of many is a prediction. A state's shares are as our DFT code divides it among the atoms, and another division would give other shares.", "caution": "Some of these results are doubtful; see the notes after them.", "zero_of_the_shifts": "The blank only adds HfO₂ to HfO₂, which should shift nothing, yet its vacuum step lies 0.26 ± 0.05 V from that of the stack with no layer, for an unknown cause. So the zero of these shifts is unsure by about that much, and those from the blank were mostly more negative than the measured ones.", "threshold_shift_of_all_cells_V": {"mean": -0.41, "standard_error": 0.08, "cells": 128, "mean_from_the_stack_with_no_layer": -0.145}, "r2SCAN": {"vacuum_step_hafnia_less_silica_eV": -1.037, "slab_gap_eV": 3.931, "highest_filled_state_shares": {"O": 0.94, "Si": 0.0, "Hf": 0.01, "Sm": 0.03, "Al": 0.03}, "lowest_empty_state_shares": {"O": 0.39, "Si": 0.0, "Hf": 0.61, "Sm": 0.0, "Al": 0.0}, "threshold_shift_V": -0.381, "largest_force_left_eV_per_angstrom": 0.103, "dopants": {"Al": {"effective_coordination_number": 4.34, "oxygen_bond_angstrom": 1.797, "share_of_its_oxygens_on_Si": 0.22, "share_of_its_oxygens_on_Hf": 0.56}, "Sm": {"effective_coordination_number": 5.24, "oxygen_bond_angstrom": 2.328, "share_of_its_oxygens_on_Si": 0.58, "share_of_its_oxygens_on_Hf": 0.54}}, "Si_O_Si_bridges": 40, "oxygens_on_one_Si": 16, "O_O_bonds": 0}, "structure_from_the_learned_potentials": {"cell_angstrom": [10.5, 10.5, 29.0], "elements": "O O O O O O Si O O O O O Si Si O O Si O O Si O O Si Si O O O Si O Si Si O O O O O Si O O O Si O O Si Si Si O Si Si Si Si Si O O Si Si O O O O O Si O O Si O O O O O O O Hf O Hf Hf O Hf Hf Hf O Hf O O O O O O O Hf Hf O Hf Hf O O O O Hf O O O Hf O O O O Hf O O O O O Hf O O O Hf Hf Hf O Hf O O O Hf Hf O O O O O O O O O O Hf Hf O O O Hf O Sm O Al O O O Sm O O O Sm O O O Al Sm O Sm O Sm", "tags": "11011101000011110100001111110101011001101010001011111001111110011000000121112121222212212121211121221121211211122111211112222122112212222121112211111111111111111111", "positions_angstrom": [[8.749, 3.211, 11.467], [1.824, 10.132, 13.03], [5.738, 10.232, 6.257], [2.928, 5.288, 13.213], [0.815, 1.281, 14.827], [2.75, 9.932, 10.439], [6.43, 6.566, 7.485], [10.486, 6.262, 11.759], [1.25, 0.537, 7.37], [0.655, 1.933, 5.249], [3.642, 8.702, 6.695], [6.142, 5.999, 9.007], [3.098, 3.184, 16.772], [5.148, 6.821, 10.023], [10.06, 1.353, 9.046], [4.384, 1.298, 13.216], [0.728, 7.141, 7.886], [4.594, 1.183, 10.513], [9.621, 7.134, 5.339], [8.644, 1.46, 8.224], [10.139, 5.967, 7.643], [3.02, 0.403, 5.577], [5.739, 8.462, 12.528], [8.42, 9.934, 12.353], [5.996, 7.432, 13.733], [9.004, 8.432, 12.033], [1.837, 7.233, 16.304], [3.404, 4.886, 11.751], [0.461, 9.756, 5.144], [2.736, 9.292, 11.936], [0.999, 1.764, 8.406], [4.552, 5.811, 11.109], [2.16, 6.698, 7.233], [0.926, 7.3, 9.475], [2.271, 4.6, 16.672], [4.944, 6.432, 6.77], [1.363, 0.512, 5.753], [7.679, 2.262, 9.278], [6.883, 9.643, 12.948], [7.773, 0.113, 7.998], [3.406, 0.676, 9.595], [8.379, 9.39, 5.827], [8.442, 6.059, 13.248], [7.14, 9.61, 6.884], [4.124, 10.233, 6.634], [3.674, 7.267, 7.406], [3.857, 3.365, 11.652], [10.28, 2.947, 6.234], [1.317, 6.686, 10.893], [2.906, 8.468, 16.595], [0.559, 0.744, 13.319], [7.744, 2.115, 10.915], [2.038, 5.21, 10.82], [0.056, 8.493, 7.29], [9.87, 8.713, 5.838], [4.799, 2.05, 11.877], [2.235, 1.812, 9.419], [1.674, 7.008, 20.103], [3.851, 5.356, 18.632], [5.884, 7.956, 10.961], [8.215, 0.536, 11.198], [9.252, 5.818, 6.287], [8.962, 2.128, 6.772], [4.216, 9.081, 12.594], [9.558, 7.124, 12.855], [9.746, 4.379, 5.643], [3.961, 7.389, 9.001], [6.796, 8.162, 7.548], [7.65, 5.815, 6.692], [4.055, 0.388, 8.128], [0.745, 3.134, 7.55], [2.104, 7.798, 11.752], [5.192, 6.737, 22.326], [8.749, 4.317, 19.982], [1.456, 0.436, 18.342], [8.622, 5.634, 18.493], [5.191, 2.853, 23.799], [5.274, 0.623, 18.43], [3.441, 4.149, 23.429], [10.31, 2.796, 16.061], [1.692, 2.853, 23.801], [6.943, 9.4, 23.427], [10.442, 0.37, 22.041], [6.941, 2.899, 21.845], [4.122, 2.816, 18.032], [5.194, 8.105, 23.797], [5.191, 0.045, 23.851], [1.668, 4.32, 19.491], [3.439, 2.898, 21.844], [1.98, 6.01, 18.298], [3.442, 9.399, 23.427], [8.535, 10.092, 16.317], [6.939, 4.149, 23.429], [10.421, 3.063, 19.585], [6.835, 4.42, 18.17], [1.539, 9.555, 19.952], [3.442, 0.371, 22.037], [1.976, 9.801, 16.499], [8.689, 6.735, 22.327], [10.445, 8.15, 21.84], [1.562, 1.774, 20.013], [8.725, 1.766, 20.168], [10.442, 9.397, 23.428], [10.395, 9.585, 18.062], [3.443, 5.622, 22.04], [8.608, 9.485, 19.777], [5.258, 9.663, 20.04], [1.691, 6.735, 22.325], [3.409, 10.481, 18.571], [9.991, 4.2, 17.719], [6.861, 6.846, 18.387], [8.692, 8.104, 23.798], [8.691, 0.046, 23.856], [7.034, 3.073, 19.774], [6.6, 4.942, 15.265], [3.256, 7.846, 18.101], [10.442, 2.897, 21.847], [8.574, 0.297, 18.187], [10.379, 8.292, 19.706], [3.644, 3.572, 19.852], [10.292, 6.923, 18.073], [5.193, 1.486, 22.326], [3.443, 8.148, 21.842], [1.691, 5.295, 23.852], [5.191, 5.295, 23.854], [6.856, 8.375, 19.739], [1.691, 1.485, 22.329], [8.693, 2.854, 23.802], [7.035, 1.76, 18.187], [1.955, 2.039, 16.961], [8.688, 5.295, 23.855], [6.94, 5.621, 22.039], [6.676, 9.616, 18.035], [6.945, 8.15, 21.841], [1.691, 8.104, 23.796], [6.944, 0.373, 22.039], [1.692, 0.044, 23.854], [3.436, 8.776, 19.881], [10.44, 4.149, 23.431], [4.219, 8.744, 15.735], [5.141, 7.1, 20.202], [8.722, 6.956, 20.17], [8.693, 1.486, 22.33], [10.439, 5.621, 22.041], [9.965, 8.444, 16.075], [5.43, 4.41, 20.263], [5.554, 5.728, 19.02], [0.193, 4.121, 14.557], [9.583, 10.483, 13.37], [7.992, 7.52, 15.643], [10.424, 3.879, 12.339], [3.986, 2.923, 15.476], [5.298, 0.687, 16.341], [5.194, 1.878, 20.151], [3.411, 0.756, 15.031], [0.061, 7.409, 14.117], [0.686, 1.917, 12.263], [6.376, 2.396, 11.749], [7.217, 6.331, 14.5], [1.631, 5.717, 14.758], [10.193, 1.64, 18.02], [6.5, 9.207, 15.79], [8.483, 2.491, 15.769], [6.417, 3.115, 16.159]]}, "structure_after_r2SCAN": {"cell_angstrom": [10.5, 10.5, 29.0], "elements": "O O O O O O Si O O O O O Si Si O O Si O O Si O O Si Si O O O Si O Si Si O O O O O Si O O O Si O O Si Si Si O Si Si Si Si Si O O Si Si O O O O O Si O O Si O O O O O O O Hf O Hf Hf O Hf Hf Hf O Hf O O O O O O O Hf Hf O Hf Hf O O O O Hf O O O Hf O O O O Hf O O O O O Hf O O O Hf Hf Hf O Hf O O O Hf Hf O O O O O O O O O O Hf Hf O O O Hf O Sm O Al O O O Sm O O O Sm O O O Al Sm O Sm O Sm", "tags": "11011101000011110100001111110101011001101010001011111001111110011000000121112121222212212121211121221121211211122111211112222122112212222121112211111111111111111111", "positions_angstrom": [[8.828, 3.434, 11.344], [1.783, 10.167, 12.985], [5.738, 10.232, 6.257], [2.642, 4.982, 12.9], [0.682, 1.604, 14.488], [2.634, 9.968, 10.359], [6.43, 6.566, 7.485], [10.484, 6.34, 11.639], [1.25, 0.537, 7.37], [0.655, 1.933, 5.249], [3.642, 8.702, 6.695], [6.142, 5.999, 9.007], [2.888, 3.582, 16.517], [5.162, 6.851, 10.005], [10.062, 1.339, 9.036], [4.445, 1.595, 13.095], [0.728, 7.141, 7.886], [4.63, 1.1, 10.481], [9.621, 7.134, 5.339], [8.644, 1.46, 8.224], [10.139, 5.967, 7.643], [3.02, 0.403, 5.577], [5.699, 8.639, 12.382], [8.435, 10.053, 12.149], [5.808, 7.726, 13.69], [9.069, 8.635, 11.632], [1.651, 7.606, 16.041], [3.358, 4.877, 11.486], [0.461, 9.756, 5.144], [2.69, 9.359, 11.859], [0.999, 1.764, 8.406], [4.535, 5.916, 11.148], [2.16, 6.698, 7.233], [0.919, 7.469, 9.441], [2.043, 4.982, 16.446], [4.944, 6.432, 6.77], [1.363, 0.512, 5.753], [7.71, 2.38, 9.185], [6.91, 9.747, 12.725], [7.773, 0.113, 7.998], [3.394, 0.689, 9.57], [8.379, 9.39, 5.827], [8.192, 6.475, 12.932], [7.14, 9.61, 6.884], [4.124, 10.233, 6.634], [3.674, 7.267, 7.406], [3.875, 3.403, 11.203], [10.28, 2.947, 6.234], [1.326, 6.771, 10.803], [2.666, 8.862, 16.357], [0.485, 0.772, 13.117], [7.808, 2.34, 10.821], [2.056, 5.327, 10.516], [0.056, 8.493, 7.29], [9.87, 8.713, 5.838], [4.85, 2.173, 11.68], [2.264, 1.861, 9.38], [1.488, 7.454, 19.853], [3.633, 5.793, 18.379], [5.889, 8.029, 10.87], [8.266, 0.774, 11.142], [9.252, 5.818, 6.287], [8.962, 2.128, 6.772], [4.207, 9.304, 12.411], [9.465, 7.32, 12.553], [9.746, 4.379, 5.643], [3.961, 7.389, 9.001], [6.796, 8.162, 7.548], [7.65, 5.815, 6.692], [4.055, 0.388, 8.128], [0.745, 3.134, 7.55], [2.144, 7.807, 11.755], [4.981, 7.203, 22.063], [8.554, 4.784, 19.688], [1.25, 0.863, 18.135], [8.412, 6.092, 18.188], [4.98, 3.319, 23.537], [5.073, 1.051, 18.231], [3.231, 4.615, 23.167], [10.134, 3.182, 15.827], [1.481, 3.32, 23.539], [6.732, 9.866, 23.164], [10.231, 0.836, 21.778], [6.731, 3.366, 21.582], [3.89, 3.234, 17.792], [4.984, 8.572, 23.534], [4.981, 0.512, 23.589], [1.437, 4.76, 19.234], [3.229, 3.365, 21.582], [1.75, 6.436, 18.045], [3.231, 9.866, 23.164], [8.322, 10.519, 16.092], [6.729, 4.616, 23.166], [10.206, 3.516, 19.326], [6.616, 4.88, 17.928], [1.344, 9.994, 19.717], [3.231, 0.838, 21.775], [1.684, 10.155, 16.289], [8.479, 7.202, 22.064], [10.234, 8.616, 21.578], [1.363, 2.225, 19.765], [8.523, 2.228, 19.911], [10.231, 9.863, 23.166], [10.172, 10.043, 17.86], [3.232, 6.088, 21.777], [8.401, 9.93, 19.559], [5.046, 10.103, 19.812], [1.481, 7.202, 22.062], [3.208, 10.889, 18.287], [9.759, 4.627, 17.409], [6.633, 7.309, 18.097], [8.482, 8.571, 23.535], [8.481, 0.512, 23.594], [6.828, 3.548, 19.519], [6.474, 5.301, 15.027], [3.055, 8.262, 17.844], [10.232, 3.363, 21.584], [8.372, 0.73, 17.959], [10.173, 8.729, 19.457], [3.434, 4.029, 19.596], [10.135, 7.344, 17.853], [4.982, 1.952, 22.064], [3.232, 8.615, 21.58], [1.481, 5.761, 23.59], [4.981, 5.762, 23.591], [6.656, 8.809, 19.49], [1.481, 1.952, 22.066], [8.482, 3.321, 23.539], [6.832, 2.204, 17.966], [1.768, 2.404, 16.666], [8.477, 5.761, 23.593], [6.73, 6.088, 21.777], [6.494, 10.066, 17.837], [6.735, 8.616, 21.579], [1.481, 8.57, 23.533], [6.734, 0.84, 21.776], [1.482, 0.511, 23.592], [3.234, 9.202, 19.624], [10.23, 4.616, 23.168], [3.936, 9.183, 15.456], [4.93, 7.542, 19.934], [8.494, 7.407, 19.889], [8.483, 1.953, 22.067], [10.229, 6.088, 21.779], [9.868, 8.917, 15.75], [5.22, 4.868, 20.008], [5.34, 6.171, 18.748], [0.068, 4.43, 14.294], [9.544, 10.46, 13.306], [7.907, 7.824, 15.459], [10.745, 3.822, 12.103], [3.783, 3.345, 15.226], [5.119, 1.078, 16.159], [4.978, 2.339, 19.904], [3.218, 1.086, 14.85], [-0.093, 7.672, 13.829], [0.609, 1.7, 11.849], [6.393, 2.617, 11.558], [7.132, 6.673, 14.31], [1.529, 6.07, 14.413], [10.011, 2.085, 17.78], [6.314, 9.527, 15.572], [8.35, 2.791, 15.482], [6.216, 3.422, 15.892]]}, "notes_on_the_results": {"known_limit": "Where our DFT code holds a lanthanide's 4f shell in the core, it uses pslibrary's PAW files with an added f projector. That projector was set by agreement with VASP, so a repeat in VASP isn't wholly independent. "}, "run_times": ["melt and quench of 2 cells with the learned potential PET-MAD, 64 runs (164 atoms): 2,030 to 4,439 s each on 4 vCPUs (AMD EPYC, Intel Xeon).", "r²SCAN relaxation in our DFT code, 128 runs (164 atoms): 111 to 1,265 s each on 16 vCPUs (AMD EPYC, Intel Xeon).", "HSE06 single point in our DFT code, 4 runs (164 atoms): 467 to 897 s each on 16 vCPUs (AMD EPYC, Intel Xeon)."]}